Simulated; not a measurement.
{"formula": "Ca2B2O5", "space_group": "P2_12_12_1", "property": "orbital make-up of the electronic states", "method": {"name": "r²SCAN, with Löwdin's projections of the states", "program": "our DFT code", "known_error": "In our tests on 61 crystals, our DFT code and VASP agreed within 0.05 eV on a centre and 1 point on a share nine times in ten, but another choice of orbitals often changes a share by 10 to 60% of itself, and typically moves a centre by 0.1 eV, or by 0.3 for an early metal's d and 0.7 for a metal's p."}, "notes": ["Our DFT code projects the states on free atoms' orbitals, made orthogonal by Löwdin's method, and our own script averages over energy, so counts and shares are approximate.", "A shell's centre is the mean energy of the middle 80% of its filled states, over all its element's atoms, and its marks are the means around their 10% and 90% points. Its count includes its share of the bonds, so a formally empty shell has one too.", "What a shell has below the lowest energy that is counted, as in the 2s bands of N, O and F, is left out, so its count can be short.", "Energies are from the valence-band top, and states are counted down to −12 eV. A shell may have gaps between its marks, so its centre is a mean and needn't be a level. Weight in a distant band can pull a mark far out, and the centre too.", "The shares of the highest filled and the lowest empty state are means over any states that are degenerate with them. Those within 0.3 eV can differ, since a flatter band nearby can outweigh that state.", "The empty d shell of Ca is projected on for the shares, and not for the counts.", "The d shell of Ca is wide enough to take in part of the neighbours' states, so its weight in the filled states can be too high.", "The remaining notes are on the crystal's structure and ground state.", "The gap in r²SCAN is typically 20 to 30% too narrow, by our tests."], "caution": "Some of these results are doubtful; see the notes after them.", "structure": {"cell": {"a": 3.545, "b": 6.342, "c": 19.217}, "sites": [["Ca", "4a", 0.2045, 0.1988, 0.2893], ["Ca", "4a", 0.2027, 0.058, 0.5619], ["B", "4a", 0.1439, 0.4984, 0.5825], ["B", "4a", 0.1845, 0.2841, 0.8437], ["O", "4a", 0.0019, 0.2019, 0.9039], ["O", "4a", 0.1879, 0.5154, 0.3523], ["O", "4a", 0.2007, 0.4422, 0.5153], ["O", "4a", 0.2072, 0.3596, 0.635], ["O", "4a", 0.2094, 0.1745, 0.7832]], "relaxed_in": "r²SCAN", "starting_structure": "a measured one from the Crystallography Open Database"}, "values": {"filled_shells": {"B 2p": {"electrons_per_atom": 1.1, "centre_eV": -4.17, "lower_mark_eV": -6.8, "upper_mark_eV": -2.6}, "O 2p": {"electrons_per_atom": 5.1, "centre_eV": -2.41, "lower_mark_eV": -5.5, "upper_mark_eV": -0.5}}, "shares_within_0.3_eV_of_the_valence_band_top_percent": {"O 2p": 94, "Ca 3d": 3, "B 2p": 1, "the rest": 2}, "shares_within_0.3_eV_of_the_conduction_band_bottom_percent": {"Ca 3d": 9, "O 2p": 2, "B 2p": 2, "the rest": 87}, "shares_of_the_highest_filled_state_percent": {"O 2p": 96, "Ca 3d": 1, "B 2p": 1, "the rest": 2}, "shares_of_the_lowest_empty_state_percent": {"Ca 3d": 7, "B 2p": 2, "O 2p": 1, "the rest": 91}}, "ground_state": {"method": "r²SCAN", "program": "our DFT code", "energy_above_hull_meV_per_atom": 0, "magnetic_order": "none"}, "notes_on_the_results": {"notes": ["The rest of the states lies in shells that aren't named, such as most elements' outer s, or in no orbital, as between the atoms. At the conduction-band bottom it is so large that the named shells are a poor description. Most metals' empty p shells aren't projected on, so their neighbours' counts and shares take in part of that weight."]}, "run_times": {"this_property": ["Our DFT code, r²SCAN single point with density of states, 2 runs (36 atoms, 84 k-points, 432-point k-mesh for the density of states): 93 s to 1.9 min each on 16 vCPUs (AMD EPYC).", "Of these, the runs added for the analysis of the shells (methods run: r²SCAN) used 30 vCPU-minutes.", "Of these, the runs added for the analysis of the band edges (methods run: r²SCAN) used 25 vCPU-minutes.", "A calculation may also rest on runs that weren't added for it."]}}